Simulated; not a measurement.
{"what": "Modifying a surface, as before an etch: added Cl, on bare AlN(10-10)", "coverage": "6 Cl atoms in the cell, which is 6.5 per nm², or 1 for each (1×1) cell of the unreconstructed face", "series": "The coverage changes, through 2, 4, 6, 8 and 12 in the cell.", "method": "Plane-wave PAW DFT in our DFT code, with a smooth cutoff centred on 570 eV, a Γ-centred 2×2 mesh, a dipole correction, and Gaussian smearing of 0.02 eV, extrapolated to zero. Slabs and gases were relaxed in r²SCAN+rVV10. RPBE, rev-vdW-DF2 and HSE06 are single points on the r²SCAN+rVV10 structures and lattice, and of those only rev-vdW-DF2 has dispersion. The cell keeps the untreated lattice, so a modified layer can be strained. Energies have no zero-point, thermal or spin–orbit terms, and none is a barrier. Each slab's energy had a search for lower electronic states, spin-polarised ones included (a lighter one in HSE06). Each gas is the lowest of a few shapes, in each functional's own lowest spin, which needn't be the measured ground state.", "starting_surface": "Al₄₈N₄₈, over 92.6 Å². The slab was cut from the bulk crystal, with 4 bilayers and a bare, relaxed back. The lowest 2 are held.", "search": "Basin hopping with short anneals, on the learned potentials PET-MAD-XS and PET-MAD-S (1.6), which have no spin, tried 9,607 structures, with the added atoms on the surface, in its bonds and beneath it. From the lowest, 400 more were tried on another learned potential. In at least one round the lowest there didn't count, as part of its layer had come off or stood too high. The lowest structures on like materials, at a neighbouring coverage (after a further search) and with other added elements were also tried here, first on a learned potential. The surface's own atoms could move, but none was added or lost. A structure didn't count if a molecule had come off, if two like added atoms had bonded, if one lay among the held atoms, or if it stood over 6 Å above the starting top. DFT calculated 10 of them and relaxed 2, with PET-MAD-S choosing the optimiser's steps. The lowest in this cell needn't be the real surface's form, nor one that it can reach.", "known_errors": "This surface's values haven't been checked against measurements. On elemental metals, r²SCAN+rVV10 overbound 14 measured adatoms by a mean 12% of their bonds (0.41 eV), and RPBE erred by 5%. Against nine measured enthalpies of reactions among main-group gases, the bare electronic energies were off by a mean 2% (0.16 eV) in r²SCAN+rVV10, 8% in RPBE, 5% in rev-vdW-DF2 and 2% in HSE06. Against four of tungsten's fluorides, which also lack spin–orbit coupling, r²SCAN+rVV10 overbound by a mean 7% (0.9 eV). Removal energies haven't been checked against measurements, and aren't etch rates. They can jump by several eV between coverages, with how well the hole heals. Of about 1,600 whose remaining atoms another calculation also reached, a fifth were over 10% lower with the rest in its lowest known form. RPBE's removal energies can be far below the others'. In one test each on Si, TiN and HfO₂, relaxing the slabs in RPBE at its own volume raised them by 1, 5 and 19% (up to 0.65 eV), which closed under a fifth of that difference. A second search, twice as hard and from another seed, ended over 0.05 eV a cell above or below the first in 3 of 78 plain overlayers, and in 33 of 76 rebuilt layers. Those 33 differed by a median 3% of the mean reaction energy (0.04 eV), and four by over 10%. On the same structures and one k-point, VASP differed from our DFT code by a mean 0.7% in both 173 reaction energies (0.01 eV) and 100 removal energies (0.03 eV). Lower structures can still have been missed. A rebuilt layer's shift of levels depends on the structure that its search ended in, which all the methods share. In 76 such layers a second search moved it by a mean 22% (0.24 eV) in r²SCAN+rVV10, and by up to 2 eV, with a change of sign. It moved 78 plain overlayers' shifts by a mean 4%, and seven of those by 0.05 to 0.5 eV.", "lowest_structure_in_r²SCAN+rVV10": "Back bonds broken in the cell: 6. Added atoms that lie beneath a neighbour: 0. New bonds among the surface's own atoms: 2 Al–N and 1 N–N. Formed, and still on the surface: 1 N₂.", "reaction_energies_eV (negative is downhill)": [{"reaction": "1/2 Cl₂(g) → Cl(surface)", "mean_from_the_starting_surface": {"r²SCAN+rVV10": -2.35, "RPBE": -1.89, "rev-vdW-DF2": -2.15, "HSE06": -2.11}, "methods_on_its_sign": "they agree", "mean_from_4_to_6_in_the_cell": {"r²SCAN+rVV10": -2.82, "RPBE": -2.43, "rev-vdW-DF2": -2.71, "HSE06": -2.6}}, {"reaction": "Cl(g) → Cl(surface)", "mean_from_the_starting_surface": {"r²SCAN+rVV10": -3.66, "RPBE": -3.18, "rev-vdW-DF2": -3.57, "HSE06": -3.41}, "methods_on_its_sign": "they agree"}, {"reaction": "HCl(g) → Cl(surface) + 1/2 H₂(g)", "mean_from_the_starting_surface": {"r²SCAN+rVV10": -1.39, "RPBE": -0.98, "rev-vdW-DF2": -1.29, "HSE06": -1.13}, "methods_on_its_sign": "they agree"}], "taking_off_an_atom": {"about": "The energy to take one atom of the surface into the gas, alone or with ligands from within 5 Å. PET-MAD-S ranked up to 12 unlike atoms that have enough within that reach, mostly with only their own and the nearest others, and DFT relaxed what the easiest of those left behind. That had no further search, so each value is an upper bound on its reaction's energy in this cell. A lone atom was taken from a modified site. Bonds and moves are net changes, since a like atom can drop into the hole. Only these products were tried.", "from_this_surface": [{"leaves_as": "AlCl₃(g)", "its_unpaired_electrons_in_r²SCAN+rVV10": 0, "energy_eV": {"r²SCAN+rVV10": 6.48, "RPBE": 4.22, "rev-vdW-DF2": 5.9, "HSE06": 5.58}, "methods_on_the_sign": "they agree", "bonds_cut": {"Al–N": 3, "Al–Cl": 3}, "net_bonds_gained_by_the_rest": {"Al–Cl": -1}, "its_ligands": "It had 1 of its 3 ligands, and took 2 from other atoms.", "atoms_tried": 6, "largest_move_of_the_rest_Å": 1.01}]}, "the_modified_layer": {"about": "All in r²SCAN+rVV10, as means over each group. For the surface's own atoms, two numbers are the values before and after the modification. Bonds are judged by distance. A back bond joins two of the starting surface's atoms, other than H and terminal groups, and counts as broken once it's 25% longer, its N is within 1.2 Å of another, or another atom has gone into it. ICOHP (more negative for a stronger covalent bond, and not a bond energy) and the bond order ICOBI come from our DFT code's own, still provisional projection, and compare only between bonds of the same elements. Bader's charges are left out where their basins are in doubt. Löwdin's depend on the projection, and show only trends.", "added_atoms": [{"atoms": "3 Cl, bonded to 1 Al", "height_over_those_Å": 2.07, "Bader_charge_e": -0.83, "Löwdin_charge_e": -0.32, "Cl–Al": {"length_Å": 2.136, "ICOHP_eV": -7.14, "ICOBI": 0.83}}, {"atoms": "2 Cl, bonded to 2 Al", "height_over_those_Å": 1.65, "Bader_charge_e": -0.87, "Löwdin_charge_e": -0.12, "Cl–Al": {"length_Å": 2.325, "range_Å": [2.21, 2.56], "ICOHP_eV": -4.57, "ICOBI": 0.53}}, {"atoms": "1 Cl, bonded to 3 Al", "height_over_those_Å": 1.13, "Bader_charge_e": -0.89, "Löwdin_charge_e": -0.06, "Cl–Al": {"length_Å": 2.44, "range_Å": [2.27, 2.71], "ICOHP_eV": -3.61, "ICOBI": 0.4}}], "lowest_and_highest_added_atom_over_the_starting_top_Å": [0.52, 2.33], "mean_distance_to_the_nearest_like_added_atom_Å": {"Cl": 3.45}, "the_surface's_atoms": [{"atoms": "10 Al, bonded to 1 Cl of the added atoms", "rise_Å": 0.13, "Bader_charge_e": [2.46, 2.49], "change_of_Löwdin_charge_e": -0.09, "back_bonds_an_atom": {"before": 3.4, "kept": 2.8, "broken": 0.6, "new": {"N": 0.2}}, "kept_back_bonds": {"to": "N", "length_Å": [1.85, 1.871], "ICOHP_eV": [-5.94, -5.68], "ICOBI": [0.679, 0.635]}}], "broken_back_bonds_in_the_cell": 6}, "levels_eV": {"about": "The edges are the highest filled and lowest empty levels on the mesh, from the vacuum over the top face. The whole slab's are often states of its untreated back, so the upper half's take only levels with a third or more of their weight above about the starting slab's middle, and can jump by 1 eV or more as a level crosses that share. They are a thin slab's, which may be surface states, and aren't the bulk's ionisation energy or electron affinity.", "edges": {"r²SCAN+rVV10": {"before": {"whole_slab": [-5.83, -2.68], "upper_half": [-5.83, -2.68]}, "after": {"whole_slab": [-6.78, -4.28], "upper_half": [-6.78, -4.28]}}, "HSE06": {"before": {"whole_slab": [-6.3, -2.43], "upper_half": [-6.3, -2.43]}, "after": {"whole_slab": [-7.38, -4.06], "upper_half": [-7.38, -3.64]}}}, "rise_of_the_vacuum_level_over_the_held_atoms'_potential": {"r²SCAN+rVV10": 1.64, "RPBE": 1.64, "rev-vdW-DF2": 1.52, "HSE06": 1.76}}, "other_structures": {"others_that_r²SCAN+rVV10_relaxed_to_within_0.01_to_0.2_eV_a_cell": 1}, "structure": {"about": "Relaxed in r²SCAN+rVV10, in Cartesian Å, and without its 48 deepest atoms.", "cell": [[10.556, 0.0, 0.0], [-4.685, 8.773, 0.0], [0.0, 0.0, 28.0]], "added": ["Cl 0.94 2.56 13.19", "Cl -2.28 7.05 13.05", "Cl 8.04 0.92 13.02", "Cl 4.17 4.87 12.78", "Cl 4.42 1.61 11.41", "Cl -0.72 4.59 11.37"], "others": ["N 0.84 7.64 14.07", "N 0.87 7.89 13.01", "Al 0.63 2.13 11.13", "Al 7.97 1.55 10.97", "Al -2.31 7.51 10.96", "Al 1.02 8.03 10.96", "Al 2.90 4.63 10.93", "Al 5.56 5.86 10.88", "N 7.10 3.15 10.81", "N 4.81 7.45 10.78", "N 1.93 6.28 10.77", "N 1.55 0.41 10.73", "N 1.92 3.18 10.10", "N -0.89 1.66 10.10", "N -0.56 7.50 10.09", "N 7.29 6.11 10.06", "N 6.96 0.21 10.03", "Al 8.04 4.41 10.01", "Al 5.79 8.71 9.97", "Al 5.55 3.06 9.97", "Al 3.25 7.34 9.95", "N 4.52 4.60 9.93", "Al 0.37 5.85 9.92", "Al 2.72 1.48 9.91", "Al -1.16 2.21 8.31", "Al 1.57 3.65 8.26", "Al 6.64 0.74 8.25", "N -2.05 3.90 8.25", "Al -0.77 8.05 8.24", "Al 7.02 6.60 8.23", "N 5.72 2.40 8.22", "N 0.65 5.31 8.20", "N 3.05 0.96 8.19", "Al 4.29 5.14 8.16", "N 6.14 8.26 8.15", "N 3.40 6.80 8.14", "N 0.47 2.42 7.35", "N 8.28 0.99 7.35", "N -1.87 6.81 7.34", "N 0.86 8.26 7.34", "Al 6.85 3.65 7.34", "Al 1.36 0.74 7.33", "Al 1.76 6.59 7.32", "Al -1.00 5.13 7.32", "N 5.96 5.32 7.31", "N 3.19 3.87 7.31", "Al 4.49 8.08 7.31", "Al 4.11 2.23 7.31"]}, "run_times": ["r²SCAN+rVV10 relaxation of the starting surface in our DFT code, with other functionals' single points (96 atoms): 544 s on 16 vCPUs (Intel Xeon).", "r²SCAN+rVV10 relaxations of a gas in our DFT code, with other functionals' single points, 5 runs (1 to 4 atoms): 29 to 291 s each on 8 vCPUs (AMD EPYC).", "relaxations with the treatment undone, on the learned potential PET-MAD-S (1.6): 23 s on 16 vCPUs (Intel Xeon).", "HSE06 single points in our DFT code, from r²SCAN+rVV10's states (96 atoms): 525 s on 32 vCPUs (AMD EPYC 9755).", "basin hopping on the learned potentials PET-MAD-XS and PET-MAD-S (1.6), 5 runs (102 atoms): 975 to 2,395 s each on 16 vCPUs (AMD EPYC, Intel Xeon).", "random changes to structures, with no calculation, 2 runs: 6 to 10 s each on 4 vCPUs (AMD EPYC).", "relaxations with a learned potential, and not DFT, 7 runs (102 atoms): 1 to 34 s each on one shared H100.", "r²SCAN+rVV10 relaxations of a coverage's candidates in our DFT code, with other functionals' single points (102 atoms): 471 s on 16 vCPUs (AMD EPYC).", "r²SCAN+rVV10 relaxations of the surfaces that products leave behind, in our DFT code, with other functionals' single points, 2 runs (98 atoms): 118 to 312 s each on 16 vCPUs (AMD EPYC, AMD EPYC 9755).", "HSE06 single points in our DFT code, from r²SCAN+rVV10's states (102 atoms): 38 s on one H100."]}